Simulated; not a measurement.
{"formula": "AgCuIn2S4", "space_group": "I-4", "property": "quasiparticle band gap", "method": {"name": "G₀W₀ from r²SCAN with the DFT code's correction for the incomplete basis, without phonons or spin–orbit coupling, but for the values that name the coupling", "program": "The DFT code, with the basis correction from", "known_error": "In our tests on 40 compounds of Cu, G₀W₀ from r²SCAN with the basis correction and the self-energy's diagonal alone missed 26 measured band gaps by 0.3 eV on average (by 14% in the median) and by 0.8 at worst, and was too wide in 6 and too narrow in 20. It lay from 0.19 eV below to 0.78 eV above the 14 measured optical gaps, which excitons can lower, and differed from them by 7% in the median. Spin–orbit coupling was included in those tests."}, "notes": ["For the gap with spin–orbit coupling, each band edge is moved as the coupling moves it in r²SCAN."], "structure": {"cell": {"a": 5.671, "c": 11.362}, "sites": [["Ag", "2a", 0, 0, 0], ["Cu", "2c", 0, 0.5, 0.25], ["In", "2b", 0, 0, 0.5], ["In", "2d", 0, 0.5, 0.75], ["S", "8g", 0.2318, 0.2588, 0.3668]], "relaxed_in": "r²SCAN", "starting_structure": "a calculated one from the Materials Project"}, "values": {"band_gap_eV": 1.15, "gap_type": "direct", "valence_top_at": "Γ", "conduction_bottom_at": "Γ", "least_direct_gap_eV": 1.15, "numerical_error_eV": 0.25, "quasiparticle_weight_at_valence_top": 0.68, "quasiparticle_weight_at_conduction_bottom": 0.77, "gap_between_the_same_states_in_r²SCAN_eV": 0.44, "gap_between_the_same_states_with_bare_exchange_eV": 8.7, "band_gap_with_spin_orbit_eV": 1.14, "least_direct_gap_with_spin_orbit_eV": 1.14}, "ground_state": {"method": "r²SCAN", "program": "dft", "energy_above_hull_meV_per_atom": 6, "band_gap_eV": 0.44, "magnetic_order": "none"}, "notes_on_the_results": {"notes": ["On 216 k-points, with the screening and the empty bands cut off at 100 eV, G₀W₀'s gap is an unconverged 0.68 eV between the final edge states. Extrapolating the mesh, from 75 and 216 points, changes that by +0.04 eV. The DFT code's own correction for the incomplete basis, taken from two further runs on 75 k-points, one without it and one with it and with the program's own choice of bands and screening cutoff, changes it by +0.44 eV. The numerical error is about ±0.25 eV, mostly from the basis. The basis's share of that error isn't measured for this crystal, but is taken as 40% of the correction, and at least 0.25 eV.", "The compact d levels of Ag and Cu converge very slowly with the basis in GW, so where they form a band edge, the gap rests on the DFT code's correction for that basis, and may be off by a few tenths of an eV.", "Spin–orbit coupling changes r²SCAN's gap by under 0.02 eV.", "As is usual, this G₀W₀ takes only the self-energy's diagonal, and linearises the quasiparticle equation. The weights Z are from the runs without the basis correction.", "The DFT code gives the quasiparticle levels and their correction for the basis, and our own scripts extrapolate them in k-points and interpolate them onto a denser mesh of k-points."]}, "run_times": {"this_property": ["G₀W₀@r²SCAN quasiparticle energies with their ground state (8 atoms, 32 k-points, 459 bands, 100 eV screening cutoff): 42 s on 4 vCPUs (AMD EPYC).", "G₀W₀@r²SCAN quasiparticle energies with their ground state (8 atoms, 75 k-points, 459 bands, 100 eV screening cutoff): 26 s on 16 vCPUs (AMD EPYC).", "G₀W₀@r²SCAN quasiparticle energies with their ground state (8 atoms, 6×6×6 k-mesh, 459 bands, 100 eV screening cutoff): 72 s on 60 vCPUs (AMD EPYC).", "r²SCAN single point with band energies, 2 runs (8 atoms, 128 k-points): 13 s (bands at 12 k-points) and 17 s (bands at 31 k-points) on 4 vCPUs (AMD EPYC).", "G₀W₀@r²SCAN quasiparticle energies without the basis correction, with their ground state (8 atoms, 75 k-points, 459 bands, 100 eV screening cutoff): 1.9 min on 4 vCPUs (Intel Xeon).", "G₀W₀@r²SCAN quasiparticle energies with the basis correction, with their ground state (8 atoms, 75 k-points, 280 bands, 100 eV screening cutoff): 1.7 min on 4 vCPUs (Intel Xeon).", "r²SCAN+SOC single point with band energies (8 atoms, 75 k-points, with a search for the band edges over many further k-points): 12 s on 16 vCPUs (AMD EPYC).", "Together these used 1.7 vCPU-hours."]}}